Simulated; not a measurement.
{"material": "amorphous Hf₅₅Si₄₅ oxynitride with 8% N", "family": "amorphous high-κ oxides", "design": {"base": "Hf", "second": "Si", "second_percent": 45, "third": null, "third_percent": 0, "fourth": null, "fourth_percent": 0, "nitrogen": 8}, "nominal_atomic_percent": {"Hf": 18.82, "N": 5.26, "O": 60.53, "Si": 15.39}, "method": "One cell of this glass, which learned potentials quenched from the melt and DFT then relaxed. One cell's values scatter about the glass's. Springs kept the hot anions from pairing. So fast a quench leaves more disorder than a real glass has, and the composition may really crystallise or unmix. VASP then calculated the cells in r²SCAN+rVV10 at one k-point, without spin. A cell counts as relaxed if no force is over 0.15 eV/Å. A learned potential proposes how the ions follow a strain or a field, and directions in which it slides are pinned. That can leave one cell's modulus a fifth too high. The moduli are Voigt's averages, an upper bound. Neighbours are counted within 1.32 times the cation's usual distance to its three nearest anions, and their means are over the cations. The mean bond length averages each kind of bond's median. The formation energy is from the elements' crystals and molecules, whose runs had their own cutoff and k-meshes, with no correction. The electrons' responses are plain r²SCAN's. The spectrum is of independent electrons on a finer mesh, with the empty bands raised by HSE06's shift. Tauc's line is fitted where α is 30,000 to 200,000 per cm, and no gap is given where it ends well below the cells' lowest transitions. The index is at 633 nm, from ε∞ in a finite field, with that spectrum's dispersion.", "check_against_measurements": {"summary": "Against measurements on dense films and bulk glasses of oxides and oxynitrides, this method's mean error, and its root-mean-square error in a change, were: density 1% low and 5% (45 cases); Young's modulus 18% low and 21% (29 cases); index 1% high and 3% (34 cases); dielectric constant κ 3% low and 37% (76 cases); Tauc gap 13% low and 23% (31 cases, and 1 with no value). Over amorphous materials of all sorts, they were 1% high and 2% for 50 bond lengths, and 1% high and 13% for 53 coordination numbers. No formation energy or thermal conductivity was compared.", "properties": {"density": {"bar": "met", "least_change_taken_as_resolved": "12%"}, "Young's modulus": {"bar": "missed, with an error in a change of 21% (23% among films), against a bar of 11% and 64% for predicting no change", "least_change_taken_as_resolved": "26%"}, "refractive index": {"bar": "missed, with an error in a change of 4.1% among films, against a bar of 3.5% and 19% for predicting no change", "least_change_taken_as_resolved": "7%"}, "dielectric constant κ": {"bar": "missed, with an error in a change of 37% (45% among films), against a bar of 15% and 90% for predicting no change", "least_change_taken_as_resolved": "57%"}, "Tauc gap": {"bar": "missed, with an error in a change of 23%, against a bar of 9% and 39% for predicting no change", "least_change_taken_as_resolved": "26%"}, "mean bond length": {"bar": "missed, with an error in a change of 2.7% among films, against a bar of 2% and 22% for predicting no change", "least_change_taken_as_resolved": "4%"}, "mean coordination number": {"bar": "missed, with an error in a change of 13% (15% among films), against a bar of 10% and 69% for predicting no change", "least_change_taken_as_resolved": "17%"}}}, "atoms_in_the_cell": {"Hf": 20, "N": 6, "O": 63, "Si": 16}, "density_g_per_cm3": 6.242, "youngs_modulus_gpa": 117.912, "mean_coordination": 5.083, "mean_bond_length_angstrom": 1.934, "formation_energy_ev_per_atom": -3.169, "static_dielectric_constant": 10.851, "refractive_index": 1.87, "tauc_gap_ev": 4.974, "bulk_modulus_gpa": 80.77, "shear_modulus_gpa": 46.913, "electronic_dielectric_constant": 3.407, "hse06_gap_between_levels_at_gamma_ev": 3.96, "failures": [], "structure_from_the_learned_potential": {"cubic_cell_side_angstrom": 11.103, "positions_angstrom": {"Hf": [[2.0, 7.7, 10.697], [2.118, 2.508, 2.051], [2.312, 10.993, 0.07], [7.947, 7.856, 0.596], [6.63, 6.44, 3.736], [3.906, 1.621, 4.954], [9.995, 2.489, 1.537], [0.873, 3.166, 9.946], [3.163, 6.481, 3.001], [4.999, 9.655, 4.45], [6.732, 10.903, 10.83], [3.834, 9.983, 8.192], [10.378, 10.056, 0.857], [8.537, 3.093, 9.546], [1.956, 9.707, 3.128], [10.196, 4.273, 6.996], [6.028, 7.559, 6.848], [10.415, 6.482, 9.475], [0.206, 10.059, 8.714], [10.433, 7.426, 3.067]], "N": [[3.919, 8.637, 2.908], [4.021, 8.071, 0.059], [5.51, 9.943, 9.555], [9.589, 0.57, 1.968], [6.513, 7.274, 10.297], [8.965, 2.682, 7.63]], "O": [[4.551, 7.931, 8.421], [10.762, 3.28, 5.427], [7.584, 4.781, 4.316], [10.677, 0.77, 4.619], [3.365, 10.844, 4.298], [1.368, 9.237, 0.962], [5.853, 0.457, 4.625], [1.611, 0.398, 2.095], [6.557, 5.996, 7.957], [8.461, 9.839, 11.065], [3.982, 10.58, 1.062], [7.954, 8.196, 6.91], [4.694, 9.318, 6.379], [10.685, 8.643, 6.906], [6.206, 9.297, 1.215], [3.38, 0.544, 9.383], [4.41, 3.303, 0.504], [2.277, 6.466, 1.187], [0.276, 2.633, 3.002], [9.936, 8.147, 1.231], [3.049, 5.49, 4.685], [0.509, 3.747, 0.83], [8.559, 3.546, 2.199], [10.626, 9.669, 3.056], [10.0, 2.313, 10.648], [7.252, 4.465, 9.997], [1.849, 7.352, 6.317], [1.7, 6.814, 8.835], [2.31, 9.501, 9.65], [3.756, 1.004, 6.975], [1.177, 9.598, 4.934], [1.999, 2.107, 4.66], [7.991, 7.093, 2.451], [0.257, 11.064, 10.446], [2.443, 4.337, 10.125], [10.354, 4.336, 9.128], [4.013, 1.999, 2.691], [3.484, 5.429, 7.222], [7.561, 0.581, 6.595], [5.082, 6.083, 2.671], [7.71, 1.119, 9.309], [6.103, 3.31, 2.678], [9.61, 7.292, 4.917], [4.264, 2.926, 8.898], [8.384, 10.717, 4.269], [6.141, 1.349, 0.869], [9.649, 6.261, 7.377], [5.42, 6.035, 5.594], [0.489, 6.05, 10.986], [6.372, 8.185, 4.742], [9.787, 0.015, 8.005], [1.764, 9.849, 7.351], [4.481, 3.443, 5.58], [10.842, 8.468, 9.735], [4.836, 5.297, 9.893], [2.019, 1.92, 0.103], [7.823, 2.175, 4.399], [1.683, 2.217, 8.365], [0.935, 4.956, 7.179], [2.236, 4.505, 2.342], [8.898, 6.506, 10.553], [10.943, 5.676, 2.399], [1.344, 7.679, 3.295]], "Si": [[5.232, 2.451, 1.631], [9.811, 11.025, 3.518], [7.437, 0.727, 4.992], [7.523, 3.456, 3.435], [6.366, 5.758, 9.539], [4.015, 3.965, 10.143], [3.254, 1.788, 8.342], [5.198, 8.256, 9.941], [4.549, 9.065, 1.335], [4.129, 5.016, 5.769], [1.025, 5.294, 1.34], [0.379, 2.173, 4.559], [2.026, 6.121, 7.406], [9.391, 7.64, 6.47], [1.138, 8.792, 6.263], [8.546, 1.024, 7.81]]}}, "structure_relaxed_by_dft": {"cubic_cell_side_angstrom": 11.078, "positions_angstrom": {"Hf": [[1.97, 7.693, 10.674], [2.132, 2.502, 2.006], [2.324, 10.977, 0.055], [7.937, 7.849, 0.609], [6.621, 6.433, 3.747], [3.897, 1.61, 4.937], [9.985, 2.512, 1.542], [0.855, 3.157, 9.893], [3.143, 6.447, 2.992], [4.979, 9.628, 4.436], [6.724, 10.886, 10.803], [3.83, 9.956, 8.166], [10.359, 10.036, 0.832], [8.522, 3.079, 9.534], [1.947, 9.69, 3.108], [10.143, 4.27, 6.956], [6.005, 7.555, 6.845], [10.387, 6.466, 9.439], [0.23, 10.027, 8.691], [10.393, 7.403, 3.05]], "N": [[3.894, 8.61, 2.903], [3.994, 8.074, 0.06], [5.508, 9.92, 9.537], [9.573, 0.585, 1.952], [6.492, 7.254, 10.3], [8.958, 2.66, 7.609]], "O": [[4.535, 7.918, 8.411], [10.716, 3.297, 5.383], [7.577, 4.778, 4.344], [10.651, 0.77, 4.603], [3.343, 10.815, 4.285], [1.367, 9.23, 0.959], [5.835, 0.442, 4.609], [1.619, 0.419, 2.07], [6.548, 5.991, 7.944], [8.449, 9.815, 11.031], [3.982, 10.569, 1.079], [7.927, 8.211, 6.916], [4.651, 9.27, 6.353], [10.66, 8.626, 6.911], [6.202, 9.268, 1.207], [3.381, 0.534, 9.363], [4.368, 3.301, 0.522], [2.28, 6.444, 1.164], [0.305, 2.625, 2.985], [9.933, 8.119, 1.214], [3.041, 5.467, 4.687], [0.537, 3.732, 0.813], [8.546, 3.551, 2.219], [10.602, 9.646, 3.032], [9.985, 2.305, 10.631], [7.234, 4.446, 9.997], [1.821, 7.309, 6.295], [1.677, 6.806, 8.812], [2.294, 9.485, 9.615], [3.779, 0.988, 6.96], [1.149, 9.562, 4.909], [1.995, 2.099, 4.706], [8.005, 7.077, 2.467], [0.277, 11.052, 10.413], [2.422, 4.332, 10.085], [10.29, 4.328, 9.102], [4.012, 1.99, 2.699], [3.48, 5.411, 7.22], [7.54, 0.553, 6.583], [5.082, 6.094, 2.667], [7.691, 1.106, 9.284], [6.088, 3.327, 2.687], [9.573, 7.297, 4.91], [4.265, 2.913, 8.889], [8.359, 10.679, 4.248], [6.135, 1.366, 0.869], [9.617, 6.259, 7.353], [5.412, 6.03, 5.586], [0.47, 6.029, 10.959], [6.367, 8.183, 4.738], [9.776, 0.001, 7.987], [1.778, 9.811, 7.317], [4.493, 3.427, 5.57], [10.846, 8.452, 9.745], [4.827, 5.29, 9.884], [2.023, 1.923, 0.063], [7.805, 2.167, 4.405], [1.687, 2.201, 8.325], [0.923, 4.909, 7.204], [2.24, 4.502, 2.35], [8.867, 6.513, 10.507], [10.912, 5.647, 2.393], [1.34, 7.655, 3.266]], "Si": [[5.223, 2.458, 1.641], [9.786, 11.002, 3.496], [7.418, 0.712, 4.98], [7.508, 3.455, 3.453], [6.36, 5.747, 9.531], [3.994, 3.965, 10.124], [3.261, 1.777, 8.317], [5.186, 8.242, 9.934], [4.534, 9.04, 1.342], [4.129, 4.997, 5.765], [1.027, 5.281, 1.331], [0.385, 2.175, 4.549], [2.011, 6.086, 7.396], [9.357, 7.643, 6.462], [1.129, 8.76, 6.239], [8.535, 1.01, 7.787]]}}, "run_times": ["melt and quench on the learned potential PET-MAD-S 1.6 (with VASP's single points, to correct its pressure), 6 runs (97 to 105 atoms): 4,619 to 5,558 s each on 4 vCPUs (AMD EPYC).", "r²SCAN+rVV10 relaxation in VASP, 6 runs (97 to 105 atoms): 255 to 1,857 s each on 16 vCPUs (AMD EPYC, Intel Xeon).", "r²SCAN response to a field in VASP, 4 runs (97 to 105 atoms): 588 to 2,606 s each on 16 vCPUs (AMD EPYC, Intel Xeon).", "r²SCAN response to a field in VASP (again, by damped steps, as the Born charges had missed their sum rule) (102 atoms): 1,831 s on 16 vCPUs (Intel Xeon).", "r²SCAN+rVV10 force constants in VASP, 4 runs (97 to 105 atoms): 350 to 653 s each on 16 vCPUs (AMD EPYC).", "r²SCAN+rVV10 elastic constants in VASP, 6 runs (97 to 105 atoms): 592 to 1,677 s each on 16 vCPUs (AMD EPYC, Intel Xeon).", "HSE06 levels in VASP, 4 runs (97 to 105 atoms): 115 to 307 s each on 16 vCPUs (AMD EPYC, Intel Xeon).", "r²SCAN optical spectrum in VASP, 4 runs (97 to 105 atoms): 279 to 493 s each on 16 vCPUs (AMD EPYC)."]}